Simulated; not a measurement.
{"formula": "Li7NpS6", "space_group": "R3", "property": "effective masses", "method": {"name": "r²SCAN without spin–orbit coupling or phonons, as the bare bands' conductivity masses, averaged over each edge's carriers at 300 K", "program": "The DFT code and BoltzTraP2 26.3.1"}, "notes": ["A carrier's mass is the harmonic mean over directions.", "The distance to the next band is the least at one k-point, among the states within 0.1 eV of the edge.", "A density-of-states mass is that of one band with both spins which would hold as many carriers.", "The moments are held in their order, which a real crystal may have lost at 300 K. Another order, even of nearly the same energy, can halve or double a heavy mass.", "In reality an actinide's 5f bands are much changed by spin–orbit coupling and by correlation, which are left out, so the figures for any edge that is made of them are only a rough guide.", "Coordinates of k are in the reciprocal axes of the conventional cell.", "The remaining notes are on the crystal's structure and ground state.", "A partly filled 5f shell has several states in r²SCAN, and a calculation can end in one that is up to 0.1 eV per atom above the lowest, with another gap and another ranking of the magnetic orders.", "The ground state's moments on neptunium are the spins alone, without the orbital moments that spin–orbit coupling brings. The real moments on neptunium, and their order, may be quite different, or they may vanish.", "r²SCAN puts the filled 5f levels of neptunium too high and the empty ones too low, so the real gap may be much wider than r²SCAN's.", "With spin–orbit coupling a gap in r²SCAN is usually too narrow, so it needn't be nearer the real one than the gap without.", "r²SCAN can choose the wrong magnetic order, or give one to a crystal that really has none."], "caution": "Some of these results are doubtful; see the notes after them.", "structure": {"cell": {"a": 6.924, "c": 18.741}, "sites": [["Li", "3a", 0, 0, 0], ["Li", "9b", 0.0049, 0.7096, 0.5545], ["Li", "9b", 0.0091, 0.3691, 0.458], ["Np", "3a", 0, 0, 0.3396], ["S", "9b", 0.034, 0.6766, 0.0886], ["S", "9b", 0.0401, 0.3428, 0.9243]], "relaxed_in": "r²SCAN", "starting_structure": "a calculated one from the Alexandria database"}, "values": {"electron_mass_mₑ": 5.8, "electron_masses_by_direction_mₑ": {"in the ab plane": 4.7, "along c": 11}, "electron_density_of_states_mass_mₑ": 7.5, "effective_density_of_conduction_states_at_300_K_per_cm3": 5.1e+20, "conduction_bottom_at": "zone-boundary point k = (0.5, 0, 0.5)", "distance_to_the_next_conduction_band_of_its_spin_eV": 0.01, "distance_to_the_conduction_bottom_of_the_other_spin_eV": 0.92, "hole_mass_mₑ": 5.7, "hole_masses_by_direction_mₑ": {"in the ab plane": 4.2, "along c": 19}, "hole_density_of_states_mass_mₑ": 8.0, "effective_density_of_valence_states_at_300_K_per_cm3": 5.7e+20, "valence_top_at": "near k = (0.33, 0.31, 0.11)", "distance_to_the_next_valence_band_of_its_spin_eV": 0.04, "distance_to_the_valence_top_of_the_other_spin_eV": 0.51}, "ground_state": {"method": "r²SCAN", "program": "dft", "energy_above_hull_meV_per_atom": 58, "magnetic_order": "ferromagnetic", "kind_of_order_is_decided_in_this_method": false}, "notes_on_the_results": {"notes": ["Spin–orbit coupling, which is left out, takes much of r²SCAN's gap, so the real masses may be far from these, and even several times lighter.", "HSE06 puts the valence top near k = (0, 0, 1), so the holes' masses may differ from these.", "The gap of these bands, 0.88 eV, is well under HSE06's, 1.97, so their edges may be other states than the real ones, or have other shapes.", "The remaining notes are on the crystal's structure and ground state.", "The magnetic order is undecided, since the lowest states are too close to rank with confidence.", "The gap depends on the order: in r²SCAN and on the same k-points, another state, with opposed spins and no net moment, has a gap that is 0.06 eV wider."], "on_the_method": {"known_error": "We have no test on magnets or on bands as narrow as its electrons' and holes', whose masses depend strongly on the functional, and whose real carriers often hop as small polarons."}}, "run_times": {"this_property": ["r²SCAN single point with band energies, 6 runs (14 atoms, 200 k-points, spin-polarised): from 39 s (bands at 1 k-point) to 79 s (bands at 320 k-points) on 16 vCPUs (Intel Xeon), summing to 6.3 min.", "BoltzTraP2, band interpolation and Boltzmann transport (14 atoms, 8 bands, 385 irreducible k-points): 10 s on 4 vCPUs (AMD EPYC).", "Together these used 1.7 vCPU-hours."]}}